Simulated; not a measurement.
{"formula": "Ca2Mg(BO3)2", "space_group": "C2/m", "property": "elastic stiffness", "method": {"name": "r²SCAN, from the stresses under strains of about 1% with the atoms relaxed, at 0 K", "program": "dft", "known_error": "In our tests of r²SCAN on semiconductors and insulators without moments, the bulk modulus was typically 6% from the measured one (167 crystals), and the shear modulus 4%, mostly too high (57)."}, "notes": ["The constants are the independent ones, in Voigt's notation, with x along a and y in the plane of a and b.", "The remaining notes are on the crystal's structure and ground state.", "The gap in r²SCAN is typically 20 to 30% too narrow, by our tests."], "caution": "Some of these results are doubtful; see the notes after them.", "structure": {"cell": {"a": 8.684, "b": 5.056, "c": 5.887, "beta": 118.44}, "sites": [["Ca", "4i", 0.2046, 0, 0.6808], ["Mg", "2a", 0, 0, 0], ["B", "4i", 0.4467, 0, 0.24], ["O", "4i", 0.2696, 0, 0.1384], ["O", "8j", 0.0401, 0.2663, 0.2872]], "relaxed_in": "r²SCAN", "starting_structure": "a calculated one, made by putting other elements into a structure from the Materials Project or the Crystallography Open Database and relaxing it with the learned potential PET-OMat"}, "values": {"bulk_modulus_GPa": null, "shear_modulus_GPa": null, "young_modulus_GPa": null, "poisson_ratio": null, "elastically_stable": null, "elastic_constants_GPa": {"C11": 262, "C12": 72.3, "C13": 75.5, "C22": 304, "C23": 50.9, "C33": 179, "C44": 9.5, "C55": 66.1, "C66": 70.8, "C15": 26.9, "C25": -4.9, "C35": 1.1, "C46": 26.6}, "density_g_per_cm3": 3.24}, "ground_state": {"method": "r²SCAN", "program": "dft", "energy_above_hull_meV_per_atom": 7, "magnetic_order": "none"}, "notes_on_the_results": {"notes": ["No moduli are given, since a strain in the proportions ε₄ = 1, ε₆ = −0.4 costs too little to tell whether the crystal is mechanically stable."]}, "run_times": {"this_property": ["r²SCAN relaxation in a fixed cell for the elastic constants, 9 runs (11 atoms, 160 k-points): from 9 s (4 steps) to 1.9 min (5 steps) on 4 vCPUs, summing to 5.2 min."]}}